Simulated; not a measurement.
{"film": "amorphous In–Ga–Zn oxide (In:Ga:Zn = 2:3:1)", "defect": "one added F", "series": "Added F atoms in amorphous In–Ga–Zn oxide (In:Ga:Zn = 2:3:1), from site to site", "method": "Plane-wave PAW DFT in our DFT code, at the one k-point (¼, ¼, ¼) and at the film's own fixed lattice. r²SCAN found the structures, with the middle of a smooth cutoff at 330 eV in the searches and then at 540 eV. HSE06, DD-PBE0 and HISS are single points at those structures, at 510 eV. DD-PBE0 has 1/ε∞ = 0.282 of exact exchange, by the film's calculated ε∞, and HISS is a double range-separated hybrid. An even number of electrons was relaxed without spin, and then tested for a lower magnetic state in r²SCAN, but not in the hybrids. \"HSE06, relaxed\" is no single point, but has each structure converged again in HSE06. At each charge DFT relaxed starting structures about the site. Where a first round of those gave a form of the wanted sort, with an even number of electrons, a learned potential proposed more. The lowest form of that sort was taken, which needn't be the lowest in the cell. Where hops were searched, it then settled, step by step, into any lower minimum that it reaches with its charge kept, either over less than 0.2 eV or, if that minimum is no hop away, by a way no higher than its lowest hop. The film wasn't annealed about it. Only the ion F⁻ was searched, between the film's atoms or in the place of an O that it pushes out. The first starts lay within about 3.5 Å of the chosen O, and were followed wherever they relaxed to. A formation energy has the Fermi level at the same method's conduction edge, counts F from ½F₂ at rest, and has Kumagai and Oba's correction for a charge's images. The edges are from a 2×2×2 mesh through Γ. Electrons that spread over more than a quarter of the atoms are the band's, and give no value. Atoms' charges and spins, lengths and harmonic wavenumbers are r²SCAN's, the last with all but the defect's own atoms held. A free energy adds the ideal gases, those atoms' modes and an O₂'s spin states, less the chosen O's three modes for each O of the film that those atoms include or replace, and no other change in the film's vibrations or edges. To see whether the glass itself had relaxed, each of r²SCAN's forms was undone and relaxed, which can miss a gain. A form one hop away wasn't, and may include one. It's the end of a hop that was recorded, and others may end lower. In, Ga and Zn count as bonded to O, F or N within 2.65, 2.35 and 2.5 Å, and to Cl within 0.35 more. Two anions are bonded within 2.1 Å, or 2.3 with Cl. A metal's count of O leaves out an added O₂. Its bond to O is broken or made if it passes that length by 0.15 Å on both sides. Coordinates are in Å from the middle of the defect's anions, or from the O that has most of a lone hole, as are a form's distances to the chosen site and to other forms. The film's change leaves out any atom that is added or taken out, with its bonds.", "film's_making": "The film is modelled by 8 cubic, periodic and stoichiometric cells of 174 atoms, with no surface and no hydrogen of their own. A learned potential cooled each from a melt, at 10 K/ps from 1,900 to 700 K, at no pressure. r²SCAN relaxed the cells to zero pressure, though a cube keeps a shear stress of about 1 GPa, and aged them: it put a vacancy (neutral, and +2) or a proton at each O, or a hydride beside each metal atom, relaxed, undid that and relaxed again, and kept any form that was over 0.04 eV lower with no O–O or metal–metal bond. A wider search can still find lower ones. A sputtered or ALD film isn't made so, and its structure may differ.", "known_errors": "At 30 sites of ten such defects in three compositions, r²SCAN's search was repeated with up to twice the starts and other random shakes. Of their 55 forms, 51 kept their energy within 0.05 eV. The other four differed by 0.3 to 0.5 eV (20 to 35% of r²SCAN's mean gap), two each way, so a search can miss a lower form. In cells four times as large, relaxed again in r²SCAN at the lower cutoff and with no new search, 55 formation energies moved by 0.13 eV, and 39 levels by 0.12 (root mean squares; both about 9% of that gap). Those of charged added O, of two holes and of two trapped electrons moved by up to 0.5. At the same structures, 16 r²SCAN levels differed in VASP by 0.04 eV, and 47 formation energies by 0.08 (root mean squares; 3 and 6% of that gap).", "lab_check": "No energy or level of this defect in an amorphous film was compared with a measurement, so those and their trends with composition are unchecked. In crystals, the enthalpies of making ZnF₂ and GaF₃ from their metals' oxides and F₂, with O₂ given off, were compared with measured ones, at 298 K and with r²SCAN's harmonic modes. HSE06's were 2.5% off (0.05 eV for each F; a root mean square), within our bar of 0.2 eV, r²SCAN's and DD-PBE0's 3%, and HISS's 6%. HSE06's gap of amorphous InGaZnO₄ is 21% under measured ones, and DD-PBE0's and HISS's are 8 to 9% over.", "cell": {"atoms": "In24 Ga36 Zn12 O102", "side_Å": 12.95, "film's_density_g/cm³": 5.81}, "site": "cell 3, site 137, an O that was chosen at random, apart from its cell's others", "cell's_gap_eV": {"r²SCAN": 1.6, "HSE06": 2.73, "DD-PBE0": 3.75, "HISS": 3.66, "HSE06, relaxed": 2.84}, "calculated_static_permittivity_in_the_correction": 12.9, "charges": [{"charge": "−1", "starting_structures": "45", "it_is": "a fluoride ion", "its_anions": [{"atom": "F", "its_metals_(and_how_many_O_each_has)": "Ga at 2.08 Å (4 O), In at 2.12 Å (4 O)", "Bader_charge_e": -0.8}], "from_the_chosen_site_Å": 4.71, "film's_change": {"furthest_move": "In by 0.80 Å", "move_over_0.5_Å": "1 In and 1 Zn", "bonds_broken": "1 Zn–O"}, "atoms_within_3.5_Å_xyz": "F 0.00 0.00 0.00; Ga 1.33 0.85 1.36; In -0.45 -1.28 -1.63; O 2.34 1.25 -0.27; O 1.57 -0.90 1.96; O -0.16 1.97 1.84; O -1.03 0.41 -2.67; O -1.13 -2.35 1.36; Ga -0.99 2.76 0.42; O 0.09 3.03 -1.00; O -2.60 1.89 -0.08; Ga 0.42 -2.26 2.31; O 1.38 -1.17 -2.74; O -2.37 -2.05 -1.12", "its_own_atoms'_wavenumbers_cm⁻¹": [388, 204, 198], "formation_energy_eV": {"r²SCAN": -3.47, "HSE06": -3.5, "DD-PBE0": -3.98, "HISS": -4.2, "HSE06, relaxed": -3.5}, "of_which_the_images'_correction_in_r²SCAN_eV": 0.11, "to_add_for_a_free_energy_eV": {"against": "1 bar of F₂", "100 °C": 0.32}}], "note_on_the_runs": "A run of rough relaxations has up to four, with the time of all and the steps of the longest.", "run_times": ["rough r²SCAN relaxations of a search, in our DFT code, 13 runs (174 to 175 atoms): 163 to 986 s each on 4 vCPUs (AMD EPYC, Intel Xeon).", "relaxations with a learned potential, and not DFT (175 atoms): 8 s on one shared H100.", "r²SCAN relaxation and single point, in our DFT code, 2 runs (174 to 175 atoms): 216 to 450 s each on 8 vCPUs (AMD EPYC, Intel Xeon).", "single points in HSE06, DD-PBE0, HISS, with the search for lower states, in our DFT code, 2 runs (174 to 175 atoms): 43 to 51 s each on one H100.", "HSE06 relaxation and single point, in our DFT code, 2 runs (174 to 175 atoms): 22 to 25 s each on one H100.", "r²SCAN force constants by finite differences, in our DFT code, 2 runs (174 to 175 atoms): 349 to 437 s each on 8 vCPUs (Intel Xeon).", "the molecule F₂ in each method, with its modes, in our DFT code (2 atoms): 118 s on 8 vCPUs (AMD EPYC).", "rough r²SCAN relaxations of a search, in our DFT code (174 atoms): 38 s on 8 vCPUs (AMD EPYC).", "single points in r²SCAN, HSE06, DD-PBE0, HISS, with the search for lower states, in our DFT code (174 atoms): 139 s on one H100.", "single points in HSE06, with the search for lower states, in our DFT code (174 atoms): 41 s on one H100."]}